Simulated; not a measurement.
{"formula": "BaIn2O4", "space_group": "P2_1/c", "property": "relaxed structure and formation energy", "method": {"name": "r²SCAN", "program": "dft", "known_error": "On oxides and halides in our tests, it missed measured formation enthalpies by 0.07 eV per atom and volumes by 1% on average. Its competing phases and elements may have used one too. Put on one zero, their energies agreed within 0.13 meV per atom in nine of ten, but about one magnetic run in fifty ended in another state."}, "notes": ["A learned potential took the relaxation's first steps, and DFT finished it. No distortion of lower symmetry was looked for, except any that an order of spins or orbitals brings, so the crystal may be unstable against one.", "The hull is built from a list of measured and predicted phases of these elements, in the same method. Most of those were relaxed by a learned potential and then loosely by DFT, which in a few left the potential's cell as it was.", "A label such as Ba1 counts that element's sites, in the structure's order.", "The formation energy is relative to bcc Ba, tetragonal In and O₂ molecules.", "The relaxed crystal is itself among the listed phases, one from the Materials Project.", "The gap of an oxide of Zn, Cd, In or tetravalent Sn in r²SCAN is often half the real one."], "values": {"formation_energy_eV_per_atom": -2.15, "energy_above_hull_meV_per_atom": 20, "cohesive_energy_eV_per_atom": 4.75, "band_gap_eV": 1.86, "gap_is_direct": true, "least_direct_gap_eV": 1.86, "density_g_per_cm3": 6.91, "volume_Å3_per_atom": 14.8, "magnetic_order": "none", "dimensions_of_bonding": 3, "is_polar": false, "nearest_neighbours_Å": {"In–O": 2.06, "Ba–O": 2.59}, "neighbours": {"Ba1": "11 O at 2.64 to 3.40 Å [1 more O at 3.58 Å]", "Ba2": "10 O at 2.59 to 3.52 Å and 4 In (1 at 3.44, 2 at 3.54 and 1 at 3.57 Å) [1 more O at 3.68 Å]", "In1": "6 O at 2.08 to 2.31 Å [InO₆ octahedron, uneven bonds, angles 78 to 97°]", "In2": "6 O at 2.09 to 2.35 Å [InO₆ octahedron, uneven bonds, angles 78 to 105°]", "In3": "6 O at 2.13 to 2.35 Å", "In4": "6 O (5 at 2.06 to 2.33 and 1 at 2.66 Å)", "O1": "2 In at 2.08 Å (165° apart) and 4 Ba (1 at 2.67, 2 at 2.83 and 1 at 3.23 Å)", "O2": "2 In at 2.14 and 2.16 Å (163° apart) and 4 Ba at 2.64 to 3.21 Å", "O3 and O4": "3 In at 2.09 to 2.26 Å and 3 Ba (1 at 2.60 to 2.69 and 2 at 3.12 to 3.33 Å)", "O5": "3 In (1 at 2.06, 1 at 2.31 and 1 at 2.34 Å) and 3 Ba (1 at 2.63, 1 at 3.20 and 1 at 3.26 Å)", "O6": "3 In (1 at 2.13, 1 at 2.14 and 1 at 2.17 Å) and 2 Ba at 2.59 and 3.40 Å", "O7": "4 In (1 at 2.18, 1 at 2.33 and 2 at 2.35 Å) and 2 Ba at 3.52 and 3.58 Å", "O8": "4 In (3 at 2.13 to 2.32 and 1 at 2.66 Å) and 1 Ba at 3.36 Å"}, "shortest_distances_of_other_pairs_Å": {"In–In": 3.03}, "lowest_mixture_of_other_formulas": [{"formula": "Ba2In2O5", "space_group": "Ima2", "share_of_atoms": 0.643, "formation_energy_eV_per_atom": -2.317, "structure_is_from": "the Materials Project"}, {"formula": "In2O3", "space_group": "Ia-3", "share_of_atoms": 0.357, "formation_energy_eV_per_atom": -1.851, "structure_is_from": "the Materials Project"}], "energy_above_that_mixture_meV_per_atom": 0}, "measured": ["Measured: band gap 2.8 eV (monoclinic, powder, diffuse reflectance).", "Measured: volume 14.68 Å³/atom (diffraction)."], "structure": {"cell": {"a": 10.424, "b": 5.847, "c": 14.478, "beta": 110.06}, "sites": [["Ba", "4e", 0.0799, 0.2438, 0.4384], ["Ba", "4e", 0.2461, 0.7436, 0.3092], ["In", "4e", 0.0821, 0.2433, 0.1864], ["In", "4e", 0.2729, 0.7496, 0.5701], ["In", "4e", 0.3784, 0.2457, 0.6929], ["In", "4e", 0.4445, 0.2462, 0.4462], ["O", "4e", 0.0089, 0.0175, 0.2677], ["O", "4e", 0.0914, 0.6948, 0.4463], ["O", "4e", 0.1881, 0.0419, 0.6149], ["O", "4e", 0.2155, 0.5069, 0.6543], ["O", "4e", 0.2833, 0.2025, 0.8168], ["O", "4e", 0.367, 0.5755, 0.9803], ["O", "4e", 0.419, 0.0523, 0.065], ["O", "4e", 0.4614, 0.5958, 0.1917]], "relaxed_in": "r²SCAN", "before_relaxation": {"source": "a calculated one from the Materials Project", "space_group": "P2_1/c", "cell": {"a": 10.577, "b": 5.93, "c": 14.674, "beta": 109.97}, "sites": [["Ba", "4e", 0.0797, 0.2437, 0.4388], ["Ba", "4e", 0.2447, 0.7424, 0.3093], ["In", "4e", 0.0822, 0.2426, 0.1863], ["In", "4e", 0.2733, 0.7492, 0.5704], ["In", "4e", 0.3788, 0.2457, 0.6939], ["In", "4e", 0.4443, 0.2461, 0.4468], ["O", "4e", 0.0093, 0.0172, 0.2682], ["O", "4e", 0.0907, 0.6934, 0.4469], ["O", "4e", 0.1883, 0.0432, 0.6146], ["O", "4e", 0.2167, 0.5073, 0.6556], ["O", "4e", 0.2835, 0.2016, 0.8177], ["O", "4e", 0.3674, 0.5788, 0.9798], ["O", "4e", 0.4186, 0.0523, 0.0652], ["O", "4e", 0.4602, 0.5962, 0.1917]]}}, "notes_on_the_results": {"notes": ["Through its 11 O, Ba1 shares faces with 5 Ba and 6 In, edges with 3 In, and corners with 7 Ba and 4 In. Through its 10 O, Ba2 shares faces with 3 Ba and 5 In, edges with 6 In, and corners with 7 Ba and 2 In. Through its 6 O, each In shares faces with 0 to 7 Ba and 1 In, edges with 0 to 4 Ba and 0 to 3 In, and corners with 0 to 3 Ba and 6 In (In–O–In 117 to 165°).", "The crystal lies 20 meV per atom above another structure of this formula, one from OQMD in space group P2_1/m. That structure has a formation energy of −2.170 eV per atom and 15.8 Å³ per atom, and is listed with 14 atoms in its primitive cell. On its own mesh of k-points, that structure's gap is 2.8 eV in r²SCAN.", "No moments survive from a start with parallel spins.", "The band gap is direct, at Γ."]}, "run_times": {"relaxation_and_ground_state": ["The learned potential PET-MAD, first guess at the structure, which DFT may not use (56 atoms): 16 s on 4 vCPUs (Intel Xeon).", "r²SCAN single point, 2 runs (56 atoms): 58 s (48 k-points) and 1.8 min (12 k-points, spin-polarised) on 4 vCPUs.", "r²SCAN relaxation (56 atoms, 12 k-points, 5 steps): 46 s on 4 vCPUs (AMD EPYC 9R45).", "r²SCAN single point with band energies, 2 runs (56 atoms, 12 k-points): 24 s (bands at 11 k-points) and 39 s (bands at 47 k-points) on 16 vCPUs (AMD EPYC).", "Together these used 32 vCPU-minutes."]}}